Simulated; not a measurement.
{"material": "amorphous SiO₂/largely crystalline HfO₂ with an oxide layer of 75% Ra and 25% Y", "family": "dipole layers between amorphous silica and largely crystalline hafnia", "design": {"dopant": "Ra", "codopant": "Y", "share": 25}, "added_cations_1e14_per_cm2": {"Ra": 5.44, "Y": 1.81}, "method": "Learned potentials made this structure. NEP89 quenched the two films, and PET-MAD relaxed them, and then, with every mass set to 25 u, melted the middle of the stack at 5000 K, held it at 3200 K for 4.5 ps, cooled it to 1400 K in 9 ps and then to 100 K, and relaxed it. r²SCAN at 500 eV (PAW, Γ point, dipole correction) then relaxed it for up to 12 steps, towards 0.12 eV/Å. Atoms tagged 0 stayed where the potentials put them, and those tagged 2 moved as one body. The undoped stacks' and crystalline oxides' values were calculated beforehand in the DFT code, with the same PAW files. A threshold shift is the vacuum step of a blank, which is the same stack with a layer of HfO₂, less this stack's.", "check_against_measurements": "This method missed its check: for six elements, differences between mean shifts were 0.32 V off, where 0.25 was allowed and predicting no change gives 0.44. That supports a large change's direction, and not its size. The other quantities are unchecked. No measured shift was compared for Ra. Measured with Y alone, in other stacks: −0.14 V for 0.1 nm of its oxide, and −0.22 V for 0.7 nm (Zheng et al., IEEE Transactions on Electron Devices, 2022).", "limits": "There is no silicon channel, gate metal or fixed charge, and the layer was put at the interface by hand. The potentials have no explicit long-range electrostatics. PET-MAD's energies favour large dipoles more than r²SCAN's do, so it probably exaggerates differences between layers. The slab's free faces can set its gap. The melt's height is fixed by an assumed volume for each oxide, which the added thickness mostly repeats.", "note": "This is one small glass. Its step scatters from glass to glass by 0.6 to 1.2 V, depending on the layer, so only the mean of many is a prediction. A state's shares are as the DFT code divides it among the atoms, and another division would give other shares.", "zero_of_the_shifts": "The blank only adds HfO₂ to HfO₂, which should shift nothing, yet its vacuum step lies 0.26 ± 0.05 V from that of the stack with no layer, for an unknown cause. So the zero of these shifts is unsure by about that much, and those from the blank were mostly more negative than the measured ones.", "threshold_shift_of_all_cells_V": {"mean": -0.952, "standard_error": 0.089, "cells": 128, "mean_from_the_stack_with_no_layer": -0.687}, "r2SCAN": {"vacuum_step_hafnia_less_silica_eV": 0.856, "slab_gap_eV": 3.019, "highest_filled_state_shares": {"O": 0.91, "Si": 0.02, "Hf": 0.03, "Y": 0.0, "Ra": 0.04}, "lowest_empty_state_shares": {"O": 0.71, "Si": 0.26, "Hf": 0.0, "Y": 0.0, "Ra": 0.02}, "threshold_shift_V": -2.208, "largest_force_left_eV_per_angstrom": 0.481, "dopants": {"Ra": {"effective_coordination_number": 5.32, "oxygen_bond_angstrom": 2.766, "share_of_its_oxygens_on_Si": 0.54, "share_of_its_oxygens_on_Hf": 0.5}, "Y": {"effective_coordination_number": 5.41, "oxygen_bond_angstrom": 2.28, "share_of_its_oxygens_on_Si": 0.3, "share_of_its_oxygens_on_Hf": 0.7}}, "Si_O_Si_bridges": 42, "oxygens_on_one_Si": 11, "O_O_bonds": 0}, "structure_from_the_learned_potentials": {"cell_angstrom": [10.5, 10.5, 30.0], "elements": "O O O O Si O O Si O Si O Si O O O O O Si Si O O Si Si Si O Si O O O Si O O O Si Si O O O Si O Si O O Si O Si O O Si O O O O O Si O O O O O O Si O Si Si O O O Si O O Si O O Hf O O O O O Hf O Hf Hf O O O Hf Hf O Hf Hf O O Hf Hf O O O O O O O O O Hf O O Hf Hf O O O O O O O Hf O O O Hf Hf Hf O Hf Hf O O O Hf O O O Hf O O O Hf O Hf O Hf O Y O O Ra O Ra O O O Ra Ra Ra Ra Y O O O", "tags": "11101010110011101010101001111111010100000111000000000001100111001111000111221212221211212222211111112212122121221211212111211122221221122111212211111111111111111", "positions_angstrom": [[3.905, 7.106, 10.342], [7.786, 7.952, 10.071], [8.227, 3.405, 13.925], [5.884, 2.443, 5.67], [9.702, 2.805, 13.864], [0.564, 1.267, 5.585], [8.749, 9.21, 12.272], [8.22, 1.629, 8.47], [9.153, 5.996, 9.148], [2.887, 5.785, 10.475], [4.979, 0.571, 7.435], [3.121, 4.092, 7.853], [5.579, 0.925, 10.024], [0.573, 9.603, 9.855], [7.075, 8.225, 14.834], [8.508, 2.124, 5.43], [9.968, 2.274, 12.26], [9.2, 8.319, 6.047], [1.607, 9.29, 8.771], [8.0, 7.351, 5.441], [4.468, 2.04, 12.186], [5.835, 0.018, 8.688], [8.459, 7.827, 11.596], [1.862, 1.843, 8.947], [3.276, 1.653, 5.801], [4.244, 8.066, 9.094], [10.112, 4.304, 10.732], [3.38, 4.796, 9.27], [9.842, 6.91, 11.482], [6.448, 7.368, 13.695], [10.045, 1.37, 14.619], [1.341, 6.185, 10.016], [7.012, 6.582, 7.718], [10.271, 5.871, 10.311], [3.934, 6.487, 6.34], [3.156, 9.273, 9.139], [9.583, 1.3, 7.667], [5.411, 6.386, 5.645], [4.66, 1.943, 6.62], [0.157, 7.94, 5.398], [6.974, 6.236, 6.117], [5.409, 8.276, 12.73], [3.101, 1.634, 9.936], [9.926, 2.718, 10.715], [1.915, 0.639, 7.856], [9.534, 1.0, 6.063], [1.792, 3.168, 7.985], [2.84, 7.321, 5.48], [8.152, 7.243, 8.678], [7.395, 0.229, 8.282], [2.162, 9.77, 5.595], [4.149, 7.168, 7.781], [7.429, 4.682, 5.799], [3.195, 5.057, 6.565], [1.643, 8.293, 5.978], [3.034, 8.915, 13.738], [4.926, 0.125, 14.012], [9.048, 9.944, 5.796], [7.467, 2.858, 7.712], [8.558, 2.18, 9.974], [5.65, 5.988, 14.07], [4.343, 1.738, 13.835], [4.41, 3.12, 7.709], [1.981, 0.748, 6.21], [4.24, 1.066, 10.913], [0.618, 1.934, 9.949], [5.597, 8.954, 9.007], [3.054, 5.185, 11.913], [7.337, 3.072, 6.104], [9.196, 7.953, 7.65], [1.437, 8.235, 7.574], [4.352, 9.42, 12.964], [5.517, 5.902, 18.428], [2.832, 1.419, 14.343], [2.131, 0.439, 24.174], [0.379, 6.837, 24.598], [7.081, 5.809, 20.466], [2.135, 9.685, 22.59], [4.084, 8.351, 16.459], [5.632, 9.693, 22.586], [9.13, 0.44, 24.172], [5.632, 7.166, 22.787], [9.236, 9.266, 20.24], [5.631, 0.442, 24.171], [9.013, 7.194, 19.738], [7.549, 2.097, 17.25], [5.631, 1.916, 22.781], [1.013, 10.056, 17.742], [7.382, 8.279, 23.07], [7.382, 4.397, 24.543], [5.631, 5.692, 24.175], [0.383, 3.025, 23.072], [3.883, 4.396, 24.547], [0.424, 3.1, 21.024], [7.105, 7.148, 18.908], [0.06, 2.172, 19.3], [9.142, 3.686, 19.011], [2.769, 5.999, 17.011], [2.226, 8.556, 18.646], [5.552, 8.486, 18.78], [0.382, 4.395, 24.543], [9.132, 7.161, 22.777], [0.444, 8.589, 20.981], [7.385, 6.839, 24.597], [7.336, 8.796, 20.795], [7.382, 3.029, 23.069], [2.132, 7.158, 22.784], [9.779, 9.224, 18.202], [3.88, 8.277, 23.074], [8.982, 5.001, 20.577], [7.382, 9.647, 24.545], [0.38, 9.645, 24.541], [7.378, 3.338, 20.925], [2.132, 1.908, 22.782], [3.919, 8.331, 20.964], [3.533, 5.74, 19.937], [3.879, 6.838, 24.602], [5.362, 4.687, 20.279], [9.133, 1.911, 22.783], [1.356, 9.501, 15.831], [5.576, 3.313, 18.85], [2.055, 4.468, 20.461], [3.881, 3.028, 23.072], [3.291, 9.87, 15.65], [3.85, 3.284, 20.9], [2.274, 9.434, 20.542], [2.131, 5.688, 24.176], [5.631, 4.444, 22.588], [3.881, 1.588, 24.598], [3.883, 9.646, 24.547], [7.369, 2.157, 19.178], [7.38, 1.59, 24.596], [9.129, 9.689, 22.587], [6.005, 0.722, 19.332], [5.465, 9.654, 20.428], [9.132, 4.438, 22.586], [0.381, 1.586, 24.601], [7.983, 6.558, 17.302], [3.839, 7.112, 18.166], [8.957, 0.868, 19.779], [9.131, 5.691, 24.17], [0.423, 5.559, 20.159], [0.382, 8.274, 23.069], [2.134, 4.437, 22.591], [1.31, 2.198, 15.739], [0.179, 1.384, 17.374], [1.902, 3.181, 18.837], [6.45, 4.211, 12.176], [7.469, 6.84, 12.468], [2.994, 6.133, 14.33], [3.739, 0.321, 20.454], [3.866, 10.14, 11.586], [2.95, 0.746, 17.131], [6.748, 4.408, 16.281], [0.062, 6.467, 17.657], [0.561, 10.086, 12.487], [7.997, 10.362, 15.979], [3.855, 1.887, 19.034], [1.213, 0.441, 19.611], [5.152, 2.878, 14.535], [0.393, 3.747, 14.512]]}, "structure_after_r2SCAN": {"cell_angstrom": [10.5, 10.5, 30.0], "elements": "O O O O Si O O Si O Si O Si O O O O O Si Si O O Si Si Si O Si O O O Si O O O Si Si O O O Si O Si O O Si O Si O O Si O O O O O Si O O O O O O Si O Si Si O O O Si O O Si O O Hf O O O O O Hf O Hf Hf O O O Hf Hf O Hf Hf O O Hf Hf O O O O O O O O O Hf O O Hf Hf O O O O O O O Hf O O O Hf Hf Hf O Hf Hf O O O Hf O O O Hf O O O Hf O Hf O Hf O Y O O Ra O Ra O O O Ra Ra Ra Ra Y O O O", "tags": "11101010110011101010101001111111010100000111000000000001100111001111000111221212221211212222211111112212122121221211212111211122221221122111212211111111111111111", "positions_angstrom": [[3.889, 7.111, 10.333], [7.708, 7.897, 10.059], [7.816, 2.984, 13.717], [5.884, 2.443, 5.67], [9.36, 2.56, 13.807], [0.564, 1.267, 5.585], [8.392, 9.032, 12.399], [8.22, 1.629, 8.47], [9.194, 6.022, 9.115], [2.875, 5.791, 10.482], [4.979, 0.571, 7.435], [3.121, 4.092, 7.853], [5.514, 0.855, 10.063], [0.521, 9.623, 9.813], [7.221, 7.538, 14.869], [8.508, 2.124, 5.43], [9.93, 2.257, 12.222], [9.2, 8.319, 6.047], [1.586, 9.288, 8.778], [8.0, 7.351, 5.441], [4.138, 1.788, 12.274], [5.835, 0.018, 8.688], [8.223, 7.668, 11.644], [1.862, 1.843, 8.947], [3.276, 1.653, 5.801], [4.232, 8.072, 9.096], [10.139, 4.298, 10.677], [3.337, 4.856, 9.221], [9.685, 6.858, 11.523], [6.308, 6.978, 13.718], [9.694, 1.084, 14.426], [1.318, 6.256, 10.129], [7.012, 6.582, 7.718], [10.237, 5.882, 10.35], [3.934, 6.487, 6.34], [3.142, 9.272, 9.1], [9.583, 1.3, 7.667], [5.411, 6.386, 5.645], [4.66, 1.943, 6.62], [0.157, 7.94, 5.398], [6.974, 6.236, 6.117], [5.382, 8.224, 13.028], [3.088, 1.53, 9.914], [9.914, 2.715, 10.708], [1.915, 0.639, 7.856], [9.534, 1.0, 6.063], [1.792, 3.168, 7.985], [2.84, 7.321, 5.48], [8.152, 7.243, 8.678], [7.395, 0.229, 8.282], [2.162, 9.77, 5.595], [4.149, 7.168, 7.781], [7.429, 4.682, 5.799], [3.195, 5.057, 6.565], [1.643, 8.293, 5.978], [2.758, 8.528, 13.508], [4.412, -0.054, 14.105], [9.048, 9.944, 5.796], [7.467, 2.858, 7.712], [8.538, 2.19, 9.956], [5.389, 5.672, 13.959], [3.609, 1.445, 13.864], [4.41, 3.12, 7.709], [1.981, 0.748, 6.21], [4.14, 0.865, 10.949], [0.599, 1.951, 9.909], [5.587, 8.948, 8.952], [3.142, 5.068, 11.832], [7.337, 3.072, 6.104], [9.196, 7.953, 7.65], [1.437, 8.235, 7.574], [4.132, 9.188, 13.002], [4.604, 5.147, 18.245], [2.095, 0.955, 14.132], [1.21, -0.33, 23.864], [-0.543, 6.069, 24.288], [6.224, 5.043, 20.217], [1.213, 8.917, 22.28], [3.241, 7.544, 16.251], [4.711, 8.924, 22.276], [8.209, -0.328, 23.862], [4.71, 6.397, 22.477], [8.35, 8.472, 19.899], [4.71, -0.326, 23.861], [8.131, 6.465, 19.444], [6.7, 1.249, 16.969], [4.71, 1.147, 22.471], [0.145, 9.339, 17.413], [6.461, 7.511, 22.76], [6.461, 3.629, 24.233], [4.71, 4.924, 23.865], [-0.538, 2.257, 22.762], [2.961, 3.628, 24.237], [-0.469, 2.338, 20.695], [6.192, 6.396, 18.667], [-0.862, 1.398, 18.976], [8.212, 2.9, 18.698], [1.87, 5.231, 16.967], [1.338, 7.858, 18.355], [4.618, 7.731, 18.518], [-0.54, 3.627, 24.233], [8.211, 6.392, 22.467], [-0.458, 7.867, 20.689], [6.463, 6.071, 24.287], [6.425, 8.042, 20.495], [6.461, 2.261, 22.759], [1.21, 6.39, 22.474], [8.946, 8.514, 17.887], [2.959, 7.509, 22.764], [8.124, 4.237, 20.241], [6.46, 8.879, 24.235], [-0.541, 8.876, 24.231], [6.446, 2.556, 20.628], [1.21, 1.14, 22.472], [2.981, 7.562, 20.638], [2.656, 4.983, 19.785], [2.958, 6.07, 24.292], [4.517, 3.895, 20.006], [8.211, 1.143, 22.473], [0.659, 8.763, 15.515], [4.719, 2.546, 18.552], [1.144, 3.706, 20.116], [2.96, 2.26, 22.762], [2.579, 9.143, 15.508], [2.937, 2.511, 20.597], [1.356, 8.72, 20.24], [1.21, 4.92, 23.866], [4.71, 3.675, 22.278], [2.96, 0.82, 24.288], [2.962, 8.878, 24.237], [6.476, 1.348, 18.871], [6.459, 0.821, 24.286], [8.208, 8.92, 22.277], [5.08, -0.032, 19.091], [4.558, 8.888, 20.148], [8.211, 3.67, 22.276], [-0.54, 0.818, 24.291], [7.068, 5.711, 17.137], [2.914, 6.356, 18.108], [8.086, 0.111, 19.492], [8.21, 4.923, 23.86], [-0.46, 4.8, 19.812], [-0.539, 7.506, 22.759], [1.212, 3.669, 22.281], [0.793, 1.824, 15.866], [-0.634, 0.673, 17.038], [1.006, 2.448, 18.426], [5.934, 4.031, 12.081], [7.193, 6.574, 12.311], [2.636, 5.405, 14.447], [2.847, -0.43, 20.24], [3.867, 9.884, 11.538], [2.182, 0.077, 16.901], [6.054, 3.65, 16.098], [-0.868, 5.837, 17.176], [0.312, 9.902, 12.53], [7.556, 10.064, 15.233], [3.021, 1.118, 18.81], [0.357, -0.274, 19.282], [3.98, 2.751, 14.654], [-0.11, 3.506, 14.677]]}, "run_times": ["melt and quench of 2 cells with the learned potential PET-MAD, 64 runs (161 atoms): 4,298 to 8,013 s each on 4 vCPUs (AMD EPYC).", "r²SCAN relaxation, 128 runs (161 atoms): 317 to 2,439 s each on 16 vCPUs (AMD EPYC, Intel Xeon).", "HSE06 single point, 4 runs (161 atoms): 705 to 939 s each on 16 vCPUs (AMD EPYC, Intel Xeon)."]}